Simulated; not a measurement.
{"formula": "Sc5Pb3", "space_group": "P6_3/mcm", "property": "relaxed structure and ground state", "method": {"name": "PBE", "program": "dft", "in_general": "The crystal is relaxed with density functional theory in a plane-wave PAW code, using PBE, a GGA functional, with spin. DFT starts from a learned potential's guess (PET-MAD or PET-OMat) where that lies near the starting structure, and from the starting structure too where the guess goes far. A few collinear magnetic orders are tried wherever a moment survives, and the relaxation keeps the starting symmetry unless such an order lowers it. All this is at 0 K, for perfectly ordered crystals, without zero-point energy, spin–orbit coupling, a Hubbard U or long-range dispersion forces."}, "values": {"volume_Å3_per_atom": 24.59, "density_g_per_cm3": 7.14, "formation_energy_eV_per_atom": -0.471, "band_gap_eV": 0.0, "magnetic_order": "none"}, "structure": {"cell": {"a": 8.562, "c": 6.197}, "sites": [["Sc", "4d", "1/3", "2/3", 0], ["Sc", "6g", 0.2344, 0, 0.25], ["Pb", "6g", 0.6063, 0, 0.25]], "relaxed_in": "PBE", "starting_structure": "a measured one from the Crystallography Open Database", "before_relaxation": {"space_group": "P6_3/mcm", "cell": {"a": 8.467, "c": 6.158}, "sites": [["Sc", "4d", "1/3", "2/3", 0], ["Sc", "6g", 0.24, 0, 0.25], ["Pb", "6g", 0.606, 0, 0.25]]}}, "measured": ["Measured at an unlisted temperature: a = 8.467 Å and c = 6.158 Å (Jeitschko and Parthé, Acta Crystallographica 19, 275, 1965; COD 2310215). The relaxed volume is 2.9% larger. In the measured cell, the relaxed fractional coordinates put every atom within 0.05 Å of its measured place."], "notes_on_the_results": {"notes": ["Relaxed Sc₅Pb₃: space group P6_3/mcm, 16 atoms in the primitive cell, 24.59 Å³ per atom, 7.14 g/cm³", "Neighbours: Sc1 has 6 Pb at 3.06 Å and 8 Sc (2 at 3.10 and 6 at 3.70 Å). Sc2 has 5 Pb (2 at 2.94, 1 at 3.18 and 2 at 3.39 Å) and 10 Sc (2 at 3.48, 4 at 3.69 and 4 at 3.70 Å). Pb has 9 Sc at 2.94 to 3.39 Å and 2 Pb at 3.59 Å.", "Formation energy: −0.471 eV per atom, from hcp Sc (space group P6_3/mmc) and fcc Pb (space group Fm-3m).", "Magnetism: no moments. No lower state came from starting with parallel or opposed spins.", "Band gap (PBE): none, so it is a metal. The density of states at the Fermi level, averaged over about 0.1 eV, is 0.71 per eV per atom."]}, "run_times": {"this_calculation": ["The learned potential PET-MAD, first guess at the structure, which DFT may not use (16 atoms): 13 s on 4 vCPUs (AMD EPYC).", "PBE single point, 9 runs (16 atoms): from 6 s (96 k-points, light settings) to 45 s (96 k-points, spin-polarised, light settings) on 4 vCPUs, summing to 2.5 min.", "PBE single point, 2 runs (32 atoms, 48 k-points, spin-polarised, light settings): 19 to 66 s each on 16 vCPUs (AMD EPYC).", "PBE relaxation (16 atoms, 150 k-points, 5 steps): 6 s on 16 vCPUs (AMD EPYC).", "PBE single point with band energies (16 atoms, 175 k-points, bands at 78 k-points): 9 s on 16 vCPUs (AMD EPYC).", "Together these used 38 vCPU-minutes."]}}